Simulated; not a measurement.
{"formula": "TmPdAs", "space_group": "Pnma", "property": "barrier to an atom's migration", "of": {"atom": "Tm", "mechanism": "vacancy", "path": "the easiest that leads in all three directions"}, "method": {"name": "r²SCAN in a supercell, on paths from nudged elastic bands in the learned potential PET-OMat", "program": "Our DFT code, with UPET 0.3.1 and ASE 3.30 for the paths", "known_error": ""}, "notes": ["The barrier is the least energy, above the lowest form of one isolated vacancy, at which the hops that were found join into one network in three directions. The energy to make the vacancy, its binding to other defects, and zero-point motion are left out.", "The supercell has 48 atoms and repeats every 10.5 Å, with the crystal's lattice held. The vacancy is neutral, since the crystal comes out as a metal. If the real one has a gap, its vacancy may be charged, and have another barrier.", "The potential's own figures and the size corrections come from structures that the learned potential PET-OMat relaxed and DFT didn't. The potential was trained on PBE.", "Only hops between Tm's own sites were tried, though in an alloy a path through another element's may be lower.", "Each energy has its own size correction, for the strain between the defect and its periodic copies, which the potential finds in a cell of 288 atoms.", "The search follows a limited number of forms and hops, and can miss a lower path.", "Fixed settings of the search for hops, unless a run says otherwise: BFGS relaxes the defect's forms to 0.015 eV/Å or for 150 steps, whichever comes first. Each hop is first relaxed halfway along, in up to 5 of the roomiest ways past the atoms in between. Only hops that may bear on a barrier, and a few more, get a band, by one of those ways. Another way gets one only if its middle lies below that band's top, so a lower way can be missed. A band starts with 5 to 9 images between its ends, and has springs of 1 eV/Å² and the improved tangent. FIRE moves it to 0.3 eV/Å or for 25 steps, and then, with its top image climbing and looser limits for the others, to 0.04 eV/Å or for 80 steps. A band that passes a resting place is split there. A top image that hasn't settled is then moved on its own, by BFGS. A hop is given up if its ends relax to other places, if over 0.12 eV/Å is left on its top image, or if an atom jumps over 2.2 Å between images. In a larger cell BFGS relaxes each form and saddle to 0.01 eV/Å or for 110 steps, with a saddle kept from moving along its unstable mode, or along its band if none is found. It counts as lost there if its fastest atom's distance to one of its 4 nearest neighbours changes by over 0.3 Å. Any band still running 120 minutes into the search is stopped, and so is any relaxation at 180 minutes.", "Fixed settings of the denser bands in PET-OMat: up to 12 hops that still have no saddle, and may decide the easiest path or the barrier that was asked for, get such bands from two starts, and keep the lower. Those have 7 to 35 images between their ends, whatever number the run has set, and springs of 5 eV/Å². FIRE moves them whole for up to 250 steps, and only then do their top images climb, by BFGS. They are given up 220 minutes into the search, and in this potential the search's other two limits on time are 180 minutes longer than usual.", "Fixed settings of DFT's correction of a hop: it takes up to 10 quasi-Newton steps, which start from the potential's force constants and move no atom over 0.2 Å. They end once the next is predicted to change the energy by under 0.02 eV, or 0.06 after the last that is allowed, and that change is added. A saddle whose first forces reach 0.15 eV/Å (rms) is also tested by a step off it, if any step is left.", "The remaining notes are on the crystal's structure and ground state.", "Tm is calculated as trivalent, with its 4f electrons held in the core, so their moment and levels are left out. Its PAW file is pslibrary's, regenerated with an added f projector that was set by agreement with VASP."], "caution": "Some of these results are doubtful; see the notes after them.", "values": {"barrier_in_all_three_directions_eV": 2.14, "hops_calculated_in_DFT": [{"between": "two Tm sites", "length_Å": 3.6, "direction": "in the ac plane", "saddle_above_the_lowest_form_eV": 1.83}, {"between": "two Tm sites", "length_Å": 3.68, "saddle_above_the_lowest_form_eV": 2.14}], "neighbours_of_the_moving_atom": {"at_the_limiting_saddle": "2 As at 2.62 Å and 2 Pd at 2.85 Å", "nearest_other_atom_there": "As at 3.44 Å", "nearest_As_there_had_they_not_moved": "2.19 Å", "nearest_As_when_it_is_on_its_lattice_site": "5 at 2.86 to 2.94 Å"}, "size_correction_in_the_barrier_eV": -0.05, "by_the_learned_potential_alone": {"barrier_in_all_three_directions_eV": 2.26, "energies_along_the_limiting_hop_without_size_correction_eV": [0.0, 0.33, 1.14, 1.96, 2.31, 1.96, 1.17, 0.35, 0.01], "limiting_hop_bows_by_Å": 0.0}}, "structure": {"cell": {"a": 6.972, "b": 4.054, "c": 7.869}, "sites": [["Tm", "4c", 0.035, 0.25, 0.1924], ["Pd", "4c", 0.1399, 0.25, 0.5634], ["As", "4c", 0.2426, 0.25, 0.8791]], "relaxed_in": "r²SCAN", "starting_structure": "a calculated one from the Materials Project"}, "ground_state": {"method": "r²SCAN", "program": "our DFT code", "energy_above_hull_meV_per_atom": 8, "magnetic_order_without_4f_moments": "none"}, "notes_on_the_results": {"notes": ["On the potential's vacancy and saddle, r²SCAN found forces of 0.12 eV/Å (rms). Relaxing them in r²SCAN moved atoms by up to 0.07 Å. That took 1 step for the vacancy and 1 step for the saddle.", "Of 4 candidate hops, the potential has a finished band for 2. The search dropped 1 of the 4 beforehand, for lying over about 5 eV halfway or for sliding to another resting place. Those with no finished band include one of 4.05 Å along b, whose roughly relaxed middle lies at 3.49 eV.", "The easiest path, which crosses the crystal along a, takes 1.83 eV, by a calculation that rests partly on structures which only the potential relaxed.", "To the potential this lattice is squeezed, with a mean pressure of 2.4 GPa, which can shift its own values.", "In the supercell the potential has 2.26 eV for the saddle that limits its own easiest path, and on the same structures, with no atom moved, a second potential, MACE-MPA-0, has 1.99 eV.", "The remaining notes are on the crystal's structure and ground state.", "Learned potentials relaxed some other structures of this formula and put them higher, and DFT didn't calculate them, so one may still be lower.", "The ground state's bands, in r²SCAN, touch or overlap only slightly, and that functional can close a real gap."]}, "run_times": {"this_property": ["The learned potential PET-OMat, relaxations and nudged elastic bands for a vacancy's hops, then single points of the smaller cell in MACE-MPA-0 (47 atoms, at least 2 paths, minima and saddles relaxed again with 287 atoms): 1.9 min on 16 vCPUs (AMD EPYC).", "The learned potential PET-OMat, finite-difference Hessian to precondition DFT's steps, 3 runs (47 atoms): 27 to 30 s each on 4 vCPUs, summing to 85 s.", "Our DFT code, r²SCAN single point, 6 runs (47 atoms, 4×4×4 k-mesh): 83 s to 3.2 min each on 16 vCPUs (Intel Xeon), summing to 14 min.", "Together these used 4.3 vCPU-hours."]}}